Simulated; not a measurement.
{"material": "amorphous ZrO₂", "defect": "P in place of O", "method": "These results are calculated by density functional theory, in the hybrid HSE06 unless a key names another functional. The film is modelled by 6 periodic cells, with no surface, which were chosen from 12 for a low energy and a wide gap. First the learned potential PET-MAD-S 1.6 quenched them from the melt at about 70 K/ps, with springs to keep hot anions from pairing. r²SCAN then aged each by keeping whichever of over 100 local disturbances lowered it, and r²SCAN+rVV10 relaxed it to zero stress. Plain r²SCAN then relaxed its atoms once more. Each site is a random O atom of a cell. The film only relaxes about the defect, and isn't melted or annealed with it, so an impurity that was there during growth may be bonded otherwise. Our plane-wave PAW DFT code relaxed each charge at fixed volume and spin, first in r²SCAN (500 eV) from distorted starts and from the neighbouring charges' structures, and then in HSE06 (450 eV) from the best of those, at Γ. Spin–orbit coupling and zero-point motion are left out. Charged cells have Kumagai and Oba's correction, and vertical levels that of Gake et al., both in our own code, with the film's dielectric constants from perturbation theory in r²SCAN, at Γ in one to three of its cells.", "known_error": "In our tests, mostly on vacancies, H and main-group guests in oxides and nitrides, a site's thermodynamic level in HSE06 moved by 0.05 eV in VASP at the same structures (root mean square), by 0.2 in a cell four times as large, and by 0.2 with 60% more starts, which moved a mean of six sites by 0.1. Most hardly moved, and a few by 1 eV or more. Those starts moved HSE06's vertical levels by 0.4 eV, and formation energies in both HSE06 and r²SCAN by 0.2, apart from two sites in Si₃N₄. Where we compared them, HSE06's gaps of such cells lay from about 1.5 eV under measured ones (SiO₂ and AlN) to about 1 over (Nb₂O₅), so whether a level near an edge is in a real film's gap isn't settled.", "check_against_measurements": "In HSE06, eleven vertical levels in amorphous oxides were 0.9 eV from measured absorption, photoemission and detrapping energies (root mean square), which misses our bar of 0.6, though an absorption also has the attraction that these leave out. The error in a change was 1.2 eV, against 2.1 for predicting none. HSE06's thermodynamic levels in two silicate glasses failed against redox potentials in melts: under 80% of pairs were in order, and changes were worse than predicting none. A melt compensates each charge and these cells don't, and the errors follow the defect's charge, by about 1 eV for each unit.", "definitions": "A level is the Fermi level at which two relaxed charges are equal in energy, whatever barrier lies between them. A vertical level keeps the atoms of its first charge, and has no attraction between electron and hole. Each method's edges are its own highest filled and lowest empty levels of the same cell with nothing added. They can be tail states, and they and the film's own traps can lie on the miscoordinated atoms that a fast quench leaves. U is the level at which a charge gains an electron less that at which it loses one. It is given only at sites where every carrier is on or beside the defect, so its mean needn't be the difference of the mean levels. A carrier counts as spread if under about half of it lies in a sphere of 15 atoms' volume. So small a cell can't hold a shallow, hydrogen-like state. A state with no unpaired electron is spin-restricted. Each method has its own state of each charge, which is the lowest that it found, except that one with a spread carrier has to be 0.7 eV lower to count, and one with a carrier trapped elsewhere 0.5 eV. Charges that weren't tried can be lower, as the film itself can trap further carriers. A bond is any contact within 0.45 Å of the covalent radii's sum that no third atom bridges at over 80°. Formation energies have the Fermi level at the method's own valence edge, and exchange atoms with black P and O₂ molecules. They leave out what the glass itself gained, where undoing the defect shows a gain. An atom's spin or share is that in its Voronoi cell.", "charges_tried": ["+1", "0", "−1"], "site": "3 of 6", "place_angstrom": [9.45, -0.11, 6.65], "bonds_of_the_O_that_was_there_in_r2scan": "Zr at 2.07, Zr at 2.19, Zr at 2.23, Zr at 2.50 Å", "the_host_cells_atoms_by_number_of_bonds_in_r2scan": {"O": {"2": 2, "3": 44, "4": 26}, "Zr": {"5": 1, "6": 14, "7": 17, "8": 4}}, "structure_before_relaxing_made_from_the_r2scan_host": {"lattice_angstrom": [[10.934, -0.122, 0.162], [-0.114, 11.28, 0.072], [0.161, 0.07, 10.862]], "positions_angstrom": {"O1": [3.13, 9.31, 3.2], "O2": [2.6, 5.38, 9.8], "O3": [5.47, 4.79, 5.38], "O4": [10.8, 6.61, 10.31], "O5": [4.55, 7.03, 3.26], "O6": [2.62, 10.76, 8.12], "O7": [4.6, 0.75, 9.43], "O8": [3.43, 4.46, 2.07], "O9": [6.38, 7.21, 7.99], "O10": [10.29, 1.44, 11.53], "O11": [7.09, 6.42, 3.68], "O12": [6.81, 1.28, 4.74], "O13": [0.7, 9.49, 3.93], "O14": [7.52, 9.7, 7.96], "O15": [8.4, 7.69, 9.93], "O16": [2.09, 2.19, 8.44], "O17": [2.09, 0.56, 2.9], "O18": [9.95, 2.79, 7.47], "O19": [8.09, 10.7, 4.19], "O20": [4.83, 9.09, 8.9], "O21": [7.8, 10.85, 10.19], "O22": [1.36, 7.56, 6.01], "O23": [4.35, 2.72, 0.36], "O24": [3.5, 4.63, 7.32], "O25": [9.49, 7.07, 3.08], "O26": [10.01, 9.75, 10.71], "O27": [7.24, 2.45, 10.12], "O28": [2.85, 8.97, 0.73], "O29": [9.56, 6.37, 6.43], "O30": [8.59, 5.69, 1.14], "O31": [11.3, 3.45, 9.98], "O32": [6.01, 9.33, 2.89], "O33": [0.92, 5.54, 1.14], "O34": [10.4, 11.09, 2.65], "O35": [4.42, 11.37, 4.52], "O36": [10.81, 5.21, 4.39], "O37": [1.76, 3.09, 3.58], "O38": [4.76, 0.81, 1.92], "O39": [8.69, 3.93, 5.16], "O40": [4.44, 7.04, 6.27], "O41": [0.84, 10.7, 6.16], "O42": [-0.87, 3.77, 2.12], "O43": [10.79, 1.36, 4.8], "O44": [3.03, 5.32, 4.55], "O45": [4.48, 3.01, 3.83], "O46": [6.97, 3.86, 3.37], "O47": [7.43, 1.69, 7.17], "O48": [7.08, 4.29, 7.31], "O49": [3.61, 6.7, 0.73], "O50": [1.58, 7.08, 3.39], "O51": [0.49, 8.33, 1.2], "O52": [8.52, -2.15, 1.88], "O53": [2.6, 1.38, 5.91], "O54": [9.32, 8.7, 5.12], "O55": [7.27, 0.68, 1.59], "O56": [3.28, 9.25, 5.98], "O57": [-0.09, 0.63, 8.6], "O58": [2.0, -0.06, 10.96], "O59": [5.85, 5.12, 1.22], "O60": [8.75, 4.98, 9.45], "O61": [4.89, 2.57, 6.55], "O62": [2.16, 8.43, 9.18], "O63": [5.61, 5.13, 9.49], "O64": [1.75, 2.48, 11.95], "O65": [5.15, 10.12, 0.27], "O66": [11.18, 5.35, 8.0], "O67": [6.61, 9.12, 5.47], "O68": [5.36, 10.92, 7.0], "O69": [6.27, 7.72, 11.27], "O70": [10.48, 8.63, 8.12], "O71": [1.26, 3.57, 6.27], "Zr72": [6.75, 3.14, 5.47], "Zr73": [9.7, 6.71, 8.46], "Zr74": [10.09, 10.6, 4.74], "Zr75": [8.11, 3.04, 8.47], "Zr76": [9.52, 7.8, 0.93], "Zr77": [0.22, 1.96, 2.57], "Zr78": [1.01, 1.56, 10.16], "Zr79": [1.61, 5.07, 3.0], "Zr80": [6.15, 0.06, 3.25], "Zr81": [8.96, -0.27, 1.03], "Zr82": [0.53, 1.47, 6.7], "Zr83": [10.26, 4.59, 0.39], "Zr84": [1.49, 9.95, 1.99], "Zr85": [1.77, 4.26, 8.33], "Zr86": [3.31, 3.48, 5.48], "Zr87": [4.24, 4.82, 10.97], "Zr88": [5.41, 5.53, 7.36], "Zr89": [6.99, 5.89, -0.26], "Zr90": [7.69, 8.39, 3.82], "Zr91": [8.64, 5.02, 3.35], "Zr92": [4.13, 0.97, 7.46], "Zr93": [3.44, 10.21, 9.93], "Zr94": [5.26, 5.06, 3.3], "Zr95": [5.36, 8.72, 6.94], "Zr96": [4.59, 8.38, 1.72], "Zr97": [3.38, 2.28, 2.22], "Zr98": [1.96, 7.23, 10.82], "Zr99": [10.34, 4.45, 6.24], "Zr100": [7.32, 11.15, 6.26], "Zr101": [2.62, 10.86, 4.73], "Zr102": [10.79, 7.36, 4.73], "Zr103": [9.37, 10.25, 8.75], "Zr104": [3.12, 7.51, 4.69], "Zr105": [1.57, 9.12, 7.35], "Zr106": [6.62, 9.15, 9.83], "Zr107": [5.93, 1.19, 10.98], "P108": [9.45, -0.11, 6.65]}}, "gap_in_hse06_ev": 5.15, "gap_in_r2scan_ev": 3.99, "levels": [{"charges": "+1/0", "above_valence_edge_in_hse06_ev": 4.41, "below_conduction_edge_in_hse06_ev": 0.74, "above_valence_edge_in_r2scan_ev": 3.56}, {"charges": "0/−1", "above_valence_edge_in_hse06_ev": 3.16, "below_conduction_edge_in_hse06_ev": 1.98, "above_valence_edge_in_r2scan_ev": 2.38}, {"charges": "+1/−1", "above_valence_edge_in_hse06_ev": 3.79, "below_conduction_edge_in_hse06_ev": 1.36, "above_valence_edge_in_r2scan_ev": 2.97}], "vertical_levels": [{"from_charge": "0", "to_charge": "+1", "above_valence_edge_in_hse06_ev": 2.16, "below_conduction_edge_in_hse06_ev": 2.98}, {"from_charge": "0", "to_charge": "−1", "above_valence_edge_in_hse06_ev": 4.6, "below_conduction_edge_in_hse06_ev": 0.55}, {"from_charge": "−1", "to_charge": "0", "above_valence_edge_in_hse06_ev": 1.51, "below_conduction_edge_in_hse06_ev": 3.64}], "u_by_charge_in_hse06_ev": {"0": -1.24}, "states_in_hse06": [{"charge": "+1", "unpaired_electrons": 0, "carriers": "on or beside the defect", "lowest_of_the_charges_tried_at_fermi_levels": "below 3.79 eV", "formation_energy_in_r2scan_ev": 4.12, "correction_included_in_hse06_ev": 0.13, "bonds_of_the_added_P": "O at 1.70, Zr at 2.67, Zr at 2.73, Zr at 2.76 Å", "new_bonds_between_anions": ["O47–P108 at 1.70 Å"], "unpaired_electrons_tried_in_either_method": [0, 2], "starts": {"HSE06": 1, "r²SCAN": 16}, "largest_force_ev_per_angstrom": 0.027, "relaxed_positions_of_atoms_that_moved_over_0.15_angstrom": {"O1": [3.14, 9.47, 3.1], "O3": [5.43, 4.64, 5.42], "O5": [4.48, 7.03, 3.4], "O7": [4.38, 0.8, 9.55], "O9": [6.9, 6.78, 7.69], "O12": [6.94, 1.33, 4.4], "O14": [7.53, 9.28, 8.34], "O15": [8.37, 7.55, 10.09], "O19": [8.23, 10.64, 3.41], "O20": [5.03, 8.75, 9.1], "O24": [3.65, 4.17, 7.41], "O26": [10.08, 9.75, 10.87], "O27": [7.1, 2.32, 9.85], "O34": [10.57, 11.12, 2.55], "O35": [4.65, 11.23, 4.66], "O40": [4.54, 7.05, 6.55], "O41": [0.62, 10.74, 6.15], "O44": [3.01, 5.29, 4.7], "O47": [7.76, 1.61, 6.88], "O48": [7.04, 4.04, 7.29], "O49": [3.48, 6.66, 0.83], "O50": [1.67, 7.15, 3.54], "O52": [8.21, -2.36, 1.53], "O54": [9.25, 8.84, 5.05], "O55": [7.2, 0.8, 1.42], "O56": [3.04, 9.27, 5.9], "O61": [5.16, 2.05, 6.4], "O67": [6.57, 9.36, 5.52], "O68": [5.06, 10.79, 7.47], "O69": [6.14, 7.61, 11.43], "Zr72": [6.87, 3.14, 5.3], "Zr74": [10.03, 10.69, 4.55], "Zr80": [6.19, 0.06, 3.01], "Zr81": [8.92, -0.3, 1.22], "Zr88": [5.47, 5.38, 7.39], "Zr92": [3.83, 1.13, 7.66], "Zr93": [3.55, 10.07, 9.81], "Zr95": [5.94, 8.5, 7.25], "Zr96": [4.46, 8.32, 1.83], "Zr100": [6.25, 11.41, 6.09], "Zr103": [9.35, 10.2, 8.97], "Zr104": [3.15, 7.43, 4.96], "Zr106": [6.73, 9.15, 10.24], "Zr107": [5.79, 1.26, 10.94], "P108": [8.86, 0.32, 6.7]}}, {"charge": "0", "unpaired_electrons": 1, "carriers": "on or beside the defect", "formation_energy_in_r2scan_ev": 7.69, "bonds_of_the_added_P": "Zr at 2.57, Zr at 2.58, Zr at 2.59, Zr at 2.69 Å", "atoms_with_most_spin": [{"atom": "P108", "spin": 0.59}, {"atom": "O47", "spin": 0.14, "from_the_added_atom_angstrom": 2.3, "bonds": "Zr at 2.04, Zr at 2.08, Zr at 2.21 Å"}], "other_minima": [{"uncorrected_energy_over_this_in_hse06_ev": -0.22, "unpaired_electrons": 1, "carriers": "some trapped elsewhere in the film"}], "unpaired_electrons_tried_in_either_method": [1], "starts": {"HSE06": 2, "r²SCAN": 19}, "largest_force_ev_per_angstrom": 0.027, "relaxed_positions_of_atoms_that_moved_over_0.15_angstrom": {"O7": [4.45, 0.77, 9.54], "O9": [6.82, 6.91, 7.74], "O12": [6.93, 1.39, 4.42], "O14": [7.5, 9.36, 8.31], "O15": [8.38, 7.59, 10.07], "O19": [8.26, 10.66, 3.42], "O20": [4.99, 8.83, 9.08], "O21": [7.9, 10.85, 10.31], "O24": [3.6, 4.34, 7.39], "O26": [10.08, 9.75, 10.88], "O27": [7.1, 2.41, 9.91], "O34": [10.61, 11.11, 2.53], "O35": [4.68, 11.27, 4.68], "O40": [4.56, 7.12, 6.46], "O47": [7.49, 1.81, 6.95], "O52": [8.24, -2.36, 1.58], "O55": [7.22, 0.8, 1.45], "O56": [3.11, 9.27, 5.94], "O61": [5.03, 2.22, 6.42], "O67": [6.63, 9.43, 5.51], "O68": [5.09, 10.84, 7.39], "O69": [6.17, 7.62, 11.4], "Zr72": [6.85, 3.2, 5.36], "Zr74": [10.08, 10.64, 4.55], "Zr80": [6.21, 0.07, 3.06], "Zr81": [8.93, -0.31, 1.23], "Zr92": [3.86, 1.12, 7.66], "Zr93": [3.51, 10.1, 9.87], "Zr95": [5.87, 8.59, 7.2], "Zr100": [6.41, 11.48, 6.13], "Zr103": [9.35, 10.18, 8.96], "Zr104": [3.15, 7.49, 4.87], "Zr106": [6.71, 9.16, 10.2], "P108": [9.03, 0.1, 6.66]}}, {"charge": "−1", "unpaired_electrons": 0, "lowest_of_the_charges_tried_at_fermi_levels": "above 3.79 eV", "formation_energy_in_r2scan_ev": 10.07, "correction_included_in_hse06_ev": -0.02, "bonds_of_the_added_P": "Zr at 2.39, Zr at 2.54, Zr at 2.55, Zr at 2.65, Zr at 2.73 Å", "other_minima": [{"uncorrected_energy_over_this_in_hse06_ev": 0.09, "unpaired_electrons": 0}], "unpaired_electrons_tried_in_either_method": [0], "starts": {"HSE06": 2, "r²SCAN": 11}, "largest_force_ev_per_angstrom": 0.008, "relaxed_positions_of_atoms_that_moved_over_0.15_angstrom": {"O1": [3.14, 9.41, 3.06], "O3": [5.59, 4.88, 5.32], "O6": [2.75, 10.75, 8.03], "O9": [6.65, 6.78, 8.03], "O14": [7.46, 9.44, 8.09], "O19": [7.99, 10.59, 4.15], "O20": [4.91, 8.87, 9.04], "O26": [10.11, 9.77, 10.85], "O40": [4.46, 6.94, 6.5], "O47": [6.59, 1.17, 7.46], "O48": [7.1, 3.86, 7.22], "O56": [3.09, 9.18, 5.85], "O57": [0.13, 0.42, 8.72], "O60": [8.78, 5.1, 9.54], "O61": [4.86, 2.62, 6.41], "O67": [6.67, 8.85, 5.52], "O68": [5.21, 10.43, 6.95], "Zr72": [6.68, 3.13, 5.21], "Zr75": [7.97, 2.37, 8.23], "Zr82": [0.71, 1.47, 6.82], "Zr88": [5.46, 5.22, 7.37], "Zr92": [4.43, 0.86, 7.33], "Zr95": [5.67, 8.37, 7.18], "Zr100": [7.05, 10.89, 6.16], "Zr103": [9.4, 10.09, 8.91], "Zr104": [3.14, 7.38, 4.86], "Zr106": [6.65, 9.2, 10.03], "P108": [9.28, 0.41, 6.87]}}]}